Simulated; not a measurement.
{"formula": "SmCoGe", "space_group": "Pnma", "property": "altermagnetism and spin splitting", "method": {"name": "r²SCAN", "program": "Our DFT code and BoltzTraP2 26.3.1", "known_error": "Its classing of a given order agreed with a second analysis for all 137 antiferromagnets in our tests, and r²SCAN overstated the largest splitting by 40% in the one metal that we set against photoemission (Yang et al., arXiv:2405.12575)."}, "notes": ["In the calculated order, spins are parallel out to 3.25 Å, and opposed in all of the Co–Co pairs at 4.37 Å and in half at 4.40 Å. The real crystal's pattern can be another.", "A mean splitting is over a k-mesh with points where symmetry allows no splitting, which in our tests made it typically 5% too low, and can hide most of a small one.", "The class leaves out the moments of the 4f electrons that are held in the core, and so holds only while those have no order of their own.", "The remaining notes are on the crystal's structure and ground state.", "A real form can lie above another if it is made at high pressure or temperature. DFT can also misrank two forms, as r²SCAN puts rutile above anatase, and hcp Co above bcc.", "Sm is calculated as trivalent, with its 4f electrons held in the core, so their moment and levels are left out. Its PAW file is pslibrary's, regenerated with an added f projector that was set by agreement with VASP.", "r²SCAN puts the magnetic metals Cr, Fe and Co too low in energy beside many of their compounds, so one that has been made can seem unstable, most of all where that element is among its competing phases.", "A non-collinear magnetic order, of which none was calculated, may be lower.", "r²SCAN can give a metal moments that are too large, or that the real one lacks, and can choose the wrong order."], "caution": "The crystal's structure or ground state is in some doubt; see the notes after the results.", "values": {"is_altermagnet_without_4f_moments": true, "largest_spin_moment_within_a_sphere_without_4f_moments_μB": 1.45, "wave_type": "d", "mean_splitting_in_the_top_1_eV_of_filled_states_eV": 0.042, "mean_splitting_in_the_bottom_1_eV_of_empty_states_eV": 0.065, "largest_splitting_in_those_filled_states_eV": 0.287, "largest_spin_polarisation_of_a_current_percent": 31, "is_clearly_below_other_sorts_of_order": null, "best_other_order_less_best_altermagnet_meV_per_magnetic_atom": 11}, "structure": {"cell": {"a": 7.238, "b": 4.389, "c": 6.997}, "sites": [["Sm", "4c", 0.026, 0.25, 0.1948], ["Co", "4c", 0.3491, 0.25, 0.929], ["Ge", "4c", 0.1955, 0.25, 0.6053]], "relaxed_in": "r²SCAN", "starting_structure": "a calculated one from the Materials Project"}, "ground_state": {"method": "r²SCAN", "program": "our DFT code", "energy_above_hull_meV_per_atom": 59, "magnetic_order_without_4f_moments": "antiferromagnetic"}, "notes_on_the_results": {"notes": ["It is an altermagnet, of d-wave type. No translation or inversion takes one spin's atoms to the other's, but a twofold screw rotation does. So the two spins' bands are split, with a sign that changes across two surfaces through Γ. Of the orders that were searched, the best that isn't an altermagnet lies 11 meV per Co higher. That compares the best order of each sort on the structure and k-points of the search's rougher runs, and so leaves out what each gains by relaxing. An order that alternates from cell to cell is no altermagnet. For each of the 7 distinct ways to double the cell, the one that is most like this order was also run, with no atom moved from this order's own relaxed structure. The lowest of those, which alternates across the (010) planes, lies 30 meV per Co higher. The energy that is given for the best other order counts the lowest of the doubled cells too.", "The splittings leave out spin–orbit coupling, and are between each band and the same band of the other spin at its k-point. The largest splitting found in the top 1 eV of the filled states is 0.29 eV, between −0.79 and −0.50 eV from the Fermi level, at a point near k = (0.33, 0.27, 0.14). Bands are paired in order of energy, which understates a splitting where they cross. By BoltzTraP2, at 300 K and with one relaxation time for both spins, a current is polarised by up to 31%, one way roughly along [1 0 1] and the other way roughly along [1 0 −1]. Here k is in the reciprocal axes of the conventional cell.", "The remaining notes are on the crystal's structure and ground state.", "Another structure of this formula, one built by analogy with a form of CeCoGe, in space group P4/nmm, lies 47 meV per atom below the crystal."]}, "run_times": {"this_property": ["BoltzTraP2, band interpolation and Boltzmann transport for one spin (12 atoms, 7 bands, 258 irreducible k-points): 3 s on 16 vCPUs (AMD EPYC).", "Our DFT code, r²SCAN single point, 8 runs (spin-polarised): from 14 s (12 atoms, 192 k-points) to 87 s (24 atoms, 96 k-points) on 16 vCPUs (AMD EPYC), summing to 5.5 min.", "Together these used 90 vCPU-minutes."]}}